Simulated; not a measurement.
{"material": "amorphous Ti₆₅Hf₂₅Y₁₀ oxide", "nominal_atomic_percent": {"Hf": 8.47, "O": 66.1, "Ti": 22.03, "Y": 3.39}, "how_its_cells_were_made": "The learned potential PET-MAD-S 1.6 cooled 6 melts of about 100 atoms (starting temperature 3700 to 4100 K) at 82 to 91 K/ps, with its pressure corrected to DFT's, to 45% of their starting temperature, and then to 300 K in a few ps. VASP, in r²SCAN+rVV10 without spin, then relaxed each glass's atoms and volume at 0 K. Springs kept the hot anions from pairing. So fast a quench leaves more disorder than a real glass has, and the composition may really crystallise or unmix.", "cell": "Number 6 of 6. One cell's values scatter about the glass's.", "atoms_in_the_cell": {"Hf": 9, "O": 65, "Ti": 22, "Y": 2}, "structure": {"method": "A learned potential's quench, last relaxed in r²SCAN+rVV10 by our DFT code.", "cubic_cell_side_angstrom": 10.55, "positions_angstrom": {"Hf": [[2.02, 10.31, 4.03], [7.49, 8.75, 6.91], [10.52, 8.14, 8.23], [4.62, 0.23, 6.2], [3.45, 2.61, 8.46], [7.53, 10.15, 3.66], [1.31, 3.05, 3.85], [6.92, 5.79, 4.48], [4.34, 4.08, 5.69]], "O": [[0.92, 1.33, 4.89], [3.73, 6.29, 5.55], [0.65, 4.03, 5.62], [1.44, 1.45, 2.37], [1.94, 8.77, 7.93], [8.54, 10.17, 1.73], [5.81, 10.26, 4.67], [1.82, 0.05, 10.01], [10.29, 8.88, 10.35], [1.54, 1.96, 7.75], [9.5, 6.59, 9.22], [2.51, 2.59, 10.46], [6.27, 6.83, 2.94], [7.64, 4.95, 9.53], [5.93, 5.18, 6.36], [6.37, 1.42, 2.82], [8.54, 8.4, 3.81], [7.65, 4.68, 2.53], [5.88, 9.37, 2.32], [1.71, 4.43, 2.16], [6.15, 10.16, 7.5], [1.22, 6.61, 7.06], [8.5, 7.45, 0.68], [9.48, 2.02, 6.47], [7.26, 3.0, 0.65], [0.35, 9.33, 5.12], [8.47, 8.77, 8.69], [9.59, 4.78, 7.35], [5.12, 3.4, 9.23], [3.76, 0.58, 8.34], [1.31, 7.01, 9.62], [6.58, 7.48, 5.61], [0.93, 4.33, 9.0], [3.08, 10.05, 2.23], [7.57, 0.41, 9.91], [5.08, 3.88, 1.5], [3.98, 6.81, 1.8], [10.01, 6.7, 2.4], [1.58, 7.4, 1.5], [9.88, 1.65, 0.74], [5.83, 4.01, 4.18], [9.28, 2.83, 8.95], [8.29, 10.15, 5.7], [3.78, 6.69, 8.22], [0.42, 9.6, 2.66], [6.48, 7.28, 8.14], [4.46, 0.93, 0.84], [4.07, 8.59, 10.49], [8.89, 5.51, 4.6], [6.64, 8.59, 10.5], [9.37, 7.47, 6.61], [3.73, 0.95, 4.19], [10.18, 4.91, 0.59], [2.95, 5.3, 10.29], [10.52, 10.25, 7.57], [3.0, 4.06, 4.26], [4.39, 8.59, 6.56], [10.05, 3.41, 3.13], [2.62, 10.23, 6.14], [9.12, 0.91, 3.8], [2.69, 8.38, 4.36], [0.71, 6.66, 4.54], [3.08, 4.28, 7.39], [5.96, 6.2, 0.15], [4.5, 2.28, 6.58]], "Ti": [[5.61, 7.61, 1.5], [10.2, 5.89, 5.89], [6.37, 3.24, 2.53], [1.82, 0.05, 8.12], [9.49, 4.71, 9.23], [9.98, 0.36, 5.82], [2.69, 8.13, 6.2], [10.44, 7.13, 0.54], [10.27, 8.16, 3.73], [8.43, 9.32, 0.06], [7.46, 6.89, 9.67], [6.0, 4.3, 10.47], [2.93, 7.27, 0.26], [2.25, 5.73, 8.35], [0.09, 3.12, 7.16], [5.14, 6.8, 6.87], [1.66, 4.17, 0.36], [4.78, 0.24, 2.75], [8.45, 1.95, 10.28], [10.06, 0.66, 2.29], [2.6, 0.82, 0.88], [9.42, 4.93, 2.47]], "Y": [[2.65, 6.24, 3.45], [5.39, 10.2, 9.65]]}}, "density": {"method": "The volume that VASP's r²SCAN+rVV10 gave after the learned potential's quench.", "known_error": "It was 4% from the measured density (root mean square) in 45 oxide glasses and dense films.", "g_per_cm3": 5.48}, "thermal_conductivity": {"method": "Calculated by the harmonic theory of Allen and Feldman, in r²SCAN+rVV10 without spin, by our plane-wave PAW DFT code. That relaxed the cell's atoms again at its volume, to 0.003 eV/Å, and found its force constants by perturbation theory, at 500 eV and Γ. They were interpolated to 4×4×4 wavevectors, with the long-ranged forces of the Born charges. A mode's diffusivity sums its couplings to the others by the heat flux, and we gave that sum's delta function a Gaussian's standard deviation of 1.2 meV, which is four spacings of the lower half of the modes. The modes have Bose–Einstein statistics, and the structure is frozen at every temperature. Anharmonicity, the long free paths of sound waves, any electrons' heat and a film's interfaces are left out.", "known_error": "It usually reads low, and it failed its check on films. For about 55 bulk oxide glasses at room temperature, it gave a median 0.8 of the measured value, and 0.65 to 1.1 for eight in ten. About a quarter of those were measured as diffusivities, which we multiplied by our own heat capacities. For 19 oxide and nitride films the median was 0.8 too, but that range was 0.5 to 1.6, and it predicted the changes between one laboratory's films no better than assuming none. In–Zn and In–Ga–Zn oxides read 0.45 to 0.75, and no oxide of Hf or Zr could be checked. Other temperatures are nearly unchecked, and the cold values can be much lower still, as Si₃N₄'s was at 100 K.", "at_300_k_w_per_m_k": 0.955, "along_x_y_and_z_at_300_k_w_per_m_k": [0.941, 0.984, 0.941], "by_temperature_w_per_m_k": {"100 K": 0.425, "150 K": 0.622, "200 K": 0.77, "250 K": 0.877, "300 K": 0.955, "400 K": 1.05, "500 K": 1.11, "600 K": 1.14}}, "dielectric_response": {"method": "Perturbation theory in r²SCAN+rVV10 by our DFT code, on a shifted 2×2×2 mesh, with the ions' part from the harmonic modes at Γ. One soft mode can dominate that part in a cell.", "known_error": "These weren't themselves checked against measurements. In 356 oxide cells both constants were a median 2% above those of a method in VASP, whose static constant erred by about 25% against measured oxides. That one was 1.6 to 1.8 times too high for five of nine films with much La or Zr, and only 0.4 to 0.6 of the four highest measured constants, those of Nb₂O₅, SrTa₂O₆, LaLuO₃ and a bismuth borate.", "electronic_dielectric_constant": 4.98, "static_dielectric_constant": 25.6, "mean_born_charges_e": {"Hf": 5.26, "O": -2.55, "Ti": 5.0, "Y": 4.29}}, "run_times": ["r²SCAN+rVV10 relaxation, perturbation theory with a field and Allen–Feldman sums in our DFT code (98 atoms): 594 s on 16 vCPUs (AMD EPYC)."]}